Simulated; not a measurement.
{"formula": "BaSbSe2F", "space_group": "P-1", "property": "Seebeck coefficient against doping and temperature", "of": {"carriers": "holes"}, "method": {"name": "Boltzmann equation at a constant relaxation time, on HSE06's bands with spin–orbit coupling, as our own script fitted them to its levels and r²SCAN's", "program": "The DFT code and BoltzTraP2 26.3.1", "known_error": "In our only tests with gaps over 1 eV in r²SCAN, on three oxides and TiCoSb, whose gaps reach 2.2 eV, it fell short of all 14 measured coefficients, typically by a third. Our checks add no k-points between the lines that a note describes, so a value can occasionally be off by several times what they show, above all where many bands cross near an edge, as in a supercell."}, "notes": ["Each mass is that of one parabolic band with as many holes and the same conductivity or Seebeck coefficient.", "While one sign of carrier conducts, the coefficient depends on how the relaxation time changes with energy, and not on its length. The second set of values has scattering in proportion to the density of states, which in doped crystals missed measurements by more, nearly always falling short, and sometimes had the wrong sign.", "The highest power factor is sought among the dopings of 10¹⁷ to 10²¹ per cm³ that give the coefficient the carriers' own sign, and leave the Fermi level within 0.5 eV of the gap.", "Doping only moves the Fermi level in the static crystal's bands, which is crude at 10²¹ per cm³. Phonon drag and polarons are left out, and whether the crystal can be so doped or so heated isn't calculated.", "The remaining notes are on the crystal's structure and ground state.", "The gap in r²SCAN+rVV10 is typically 20 to 30% too narrow, by our tests."], "caution": "Some of these results are doubtful; see the notes after them.", "structure": {"cell": {"a": 6.23, "b": 6.332, "c": 13.815, "alpha": 85.1, "beta": 85.35, "gamma": 89.83}, "sites": [["Ba", "2i", 0.228, 0.476, 0.1078], ["Ba", "2i", 0.272, 0.0154, 0.8935], ["Sb", "2i", 0.2351, 0.9694, 0.3745], ["Sb", "2i", 0.2696, 0.621, 0.6253], ["Se", "2i", 0.1554, 0.3748, 0.3823], ["Se", "2i", 0.2114, 0.957, 0.1945], ["Se", "2i", 0.2876, 0.5282, 0.8044], ["Se", "2i", 0.3372, 0.03, 0.6284], ["F", "2i", -0.0001, 0.7511, 0.0016], ["F", "2i", 0.5003, 0.746, 0.0018]], "relaxed_in": "r²SCAN+rVV10", "starting_structure": "a measured one from the Crystallography Open Database"}, "values": {"net_doping_per_cm3": [1e+18, 1e+19, 1e+20, 1e+21], "seebeck_coefficient_microvolt_per_K": {"300 K": [688, 490, 292, 94], "600 K": [741, 543, 344, 146], "900 K": [767, 569, 370, 170]}, "seebeck_coefficient_with_scattering_by_density_of_states_microvolt_per_K": {"300 K": [680, 482, 287, 96], "600 K": [734, 536, 337, 137], "900 K": [756, 560, 362, 160]}, "seebeck_coefficient_by_axis_microvolt_per_K": {"best conducting": {"300 K": [677, 479, 280, 108], "600 K": [762, 563, 366, 169], "900 K": [785, 587, 388, 185]}, "second": {"300 K": [705, 507, 309, 78], "600 K": [716, 518, 318, 110], "900 K": [739, 541, 342, 142]}, "third": {"300 K": [599, 401, null, null], "600 K": [null, null, null, null], "900 K": [null, null, null, null]}}, "conductivity_over_relaxation_time_1e18_per_ohm_m_s": {"300 K": [0.0086, 0.085, 0.84, 7.2], "600 K": [0.007, 0.07, 0.69, 6.2], "900 K": [0.0059, 0.059, 0.58, 5.3]}, "conductivity_over_relaxation_time_by_axis_1e18_per_ohm_m_s": {"best conducting": {"300 K": [0.014, 0.14, 1.4, 12], "600 K": [0.012, 0.12, 1.2, 11], "900 K": [0.011, 0.11, 1.1, 10]}, "second": {"300 K": [0.011, 0.11, 1.1, 9.8], "600 K": [0.0092, 0.092, 0.9, 7.2], "900 K": [0.0068, 0.068, 0.67, 5.5]}, "third": {"300 K": [0.00032, 0.0031, null, null], "600 K": [null, null, null, null], "900 K": [null, null, null, null]}}, "undoped_seebeck_coefficient_microvolt_per_K": {"900 K": -841}, "undoped_seebeck_coefficient_with_scattering_by_density_of_states_microvolt_per_K": {"900 K": -991}, "undoped_seebeck_coefficient_by_axis_microvolt_per_K": {"best conducting": {"900 K": -936}, "second": {"900 K": -616}, "third": {"900 K": null}}, "undoped_conductivity_over_relaxation_time_1e18_per_ohm_m_s": {"900 K": 0.00025}, "undoped_conductivity_over_relaxation_time_by_axis_1e18_per_ohm_m_s": {"best conducting": {"900 K": 0.00053}, "second": {"900 K": 0.00022}, "third": {"900 K": null}}, "undoped_carriers_of_each_sign_per_cm3": {"900 K": 4700000000000000.0}, "fermi_level_below_the_valence_band_top_eV": {"300 K": [-0.15, -0.09, -0.03, 0.06], "600 K": [-0.35, -0.23, -0.11, 0.04], "900 K": [-0.56, -0.38, -0.2, 0.0]}, "conductivity_mass_in_electron_masses": {"300 K": [3.3, 3.3, 3.3, 3.9], "600 K": [4.0, 4.0, 4.1, 4.5], "900 K": [4.8, 4.8, 4.8, 5.3]}, "seebeck_mass_in_electron_masses": {"300 K": [4.5, 4.5, 4.4, 3.4], "600 K": [3.4, 3.4, 3.4, 2.9], "900 K": [2.8, 2.8, 2.8, 2.5]}, "highest_power_factor_over_relaxation_time_1e10_W_per_m_K2_s": {"300 K": 9.5, "600 K": 14, "900 K": 16}, "doping_at_that_power_factor_per_cm3": {"300 K": 4e+20, "600 K": 6e+20, "900 K": 8e+20}, "seebeck_coefficient_at_that_power_factor_microvolt_per_K": {"300 K": 182, "600 K": 185, "900 K": 190}, "gap_of_these_bands_eV": 1.77}, "ground_state": {"method": "r²SCAN+rVV10", "program": "dft", "energy_above_hull_meV_per_atom": 0, "magnetic_order": "none"}, "notes_on_the_results": {"notes": ["The bands are r²SCAN's, corrected by a fit to HSE06's own levels at 35 k-points. Near the edges the fit misses a point that is left out of it by about 3 meV, on average.", "The bands have a gap of 1.77 eV, against a gap of 1.36 eV in r²SCAN with spin–orbit coupling.", "The sums count the calculated bands' states within 1.2 eV of the band edges, with BoltzTraP2's limit on the Fermi function's argument (fd._FD_XMAX) set to 60. For the second set, our script finds the mean squared velocity at each energy in bins of 0.005 meV, on up to eight randomly shifted k-meshes.", "BoltzTraP2 interpolated the bands from 1,844 k-points that symmetry leaves distinct, and misses further points near the edges by about 2 meV. The crystal's lattice planes lie up to 13.7 Å apart, so each k-point near a band edge was put on a line of 16 across the zone, at right angles to those planes. As a check, the sums were repeated with lines of half as many, and with a Fourier series that is smoother from one line to the next, each time with other random shifts. That changes the given tables of Seebeck coefficients and conductivities by 1% or less, with a coefficient's size taken as at least 86 μV/K and at most 500. The values along an axis are null wherever it conducts under 2% as well as the best, since the fit's errors of a few meV can exceed the bands' own dispersion along it.", "The undoped values hang on the gap, and the coefficient above all on the assumption that electrons and holes have the same relaxation time. At 900 K they hold only for a perfect crystal, since a real one's defects can outnumber so few carriers. At 300 and 600 K so few carriers cross the gap that they aren't given.", "The values without an axis are for grains of all orientations side by side. In so low a symmetry the axes are the conductivity's principal ones, which are found anew at each doping and temperature. It can conduct under 5% as well along the third as it does at best, so the coefficient there is of little use."]}, "run_times": {"this_property": ["r²SCAN single point (20 atoms, 18 k-points): 11 s on 4 vCPUs (Intel Xeon 6975P-C).", "r²SCAN single point (20 atoms, 72 k-points): 31 s on 16 vCPUs (AMD EPYC).", "r²SCAN single point with band energies, 3 runs (20 atoms, 18 k-points): from 18 s (bands at 45 k-points) to 33 s (bands at 68 k-points) on 16 vCPUs, summing to 82 s.", "r²SCAN+SOC single point with band energies, 34 runs (20 atoms, 18 k-points): from 19 s (bands at 7 k-points) to 6.4 min (bands at 61 k-points) on 16 vCPUs, summing to 63 min.", "Gaussian-process model of a hybrid's correction to the bands, 3 runs: 5 to 7 s each on 4 vCPUs (Intel Xeon), summing to 18 s.", "HSE06+SOC single point with band energies, 5 runs (20 atoms, 9 k-points, bands at 6 k-points, light settings): 2.5 to 5.5 min each on 32 vCPUs, summing to 19 min.", "BoltzTraP2, band interpolation and Boltzmann transport, 3 runs (20 atoms, 18 bands): from 16 s (924 irreducible k-points) to 47 s (1,844 irreducible k-points) on 4 vCPUs (AMD EPYC), summing to 1.7 min.", "Together these used 28 vCPU-hours."]}}